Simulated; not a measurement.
{"reaction": "GaHI2 → GaI2 + H", "what": "Loss of H from hydridodiiodogallium as a radical, in the gas", "about": "Each species is calculated as one uncharged molecule in vacuum, in its lowest form found, whatever its form in a real solid, liquid or vapour. Molecules are chosen to fill series, and some have never been made.", "series": ["Loss of H from MHI2 as a radical, in the gas", "Loss of H from GaHZ2 as a radical, in the gas", "Loss of H from GaHₙI₃₋ₙ as a radical, in the gas"], "method": {"program": "The DFT code, in Gaussian basis sets, with all electrons and scalar relativity (X2C).", "structures": "Shapes, conformers and spins were searched with the learned potential OrbMol-v2. The lowest few of each spin were then relaxed in PBE0-D3(BJ), which also gave the harmonic vibrations. That used x2c-TZVPPall on C and H, and the energies' basis on other atoms.", "energies": "Single points on those structures, each with a search for lower electronic states, in x2c-TZVPPall (quadruple zeta from K on) with added diffuse functions, and with no counterpoise correction. Open shells are unrestricted, and so is a singlet where that lowers it. Each species has the spin that is lowest in ωB97M-V, which is the main method. ωB97M(2) is a double hybrid.", "CCSD(T)": "On restricted Hartree–Fock orbitals, in x2c-TZVPPall, plus MP2's change on going to x2c-QZVPPall with added diffuse functions. Hf to Hg instead have cc-pwCVTZ-PP and cc-pwCVQZ-PP, with core potentials. The valence is correlated, with any shells just under it, and the rest is frozen. It isn't extrapolated to a complete basis.", "thermal_terms": "An ideal gas at 1 bar, of rigid rotors with PBE0-D3(BJ)'s unscaled harmonic vibrations. The entropy of modes under about 100 cm⁻¹ is damped by Grimme's formula. Only one conformer counts, so entropies and free energies of floppy molecules are rough. All the methods share these terms, and the spin–orbit shift.", "charges_and_bond_orders": "Intrinsic charges and spin populations come from the DFT code's own form of intrinsic atomic orbitals, and bond orders are Wiberg–Mayer indices in similar orbitals.", "spin_orbit_coupling": "Its shift is that of self-consistent two-component PBE0, in a triple-zeta basis with spin–orbit core potentials on heavy atoms. A light degenerate radical has its first-order lowering instead, and a free F, Cl or Br atom has its hydride's shift plus that lowering (an atom's from the DFT code's built-in PBE atom)."}, "check_against_measurements": "This reaction counts as unchecked, as the check had too few cases like it. On 36 measured main-group bond enthalpies (nearly all to H, halogens or alkyls, and none of them to Ga or In), ωB97M-V is off by a mean of 10 kJ/mol (3.1%), and passes the marks that were set beforehand.", "check_of_the_search": "Of 139 random reactions that were searched again, with 2.5 times the effort and other random starts, 0 of 263 species and 2 of 32 saddles came out over 4 kJ/mol lower. The largest fall in a barrier was 41 kJ/mol (13%). The reaction enthalpies moved by a mean of 0.1 kJ/mol (0.04%). That leaves out 1 whose repeat hadn't ended.", "products_less_reactants": {"enthalpy_at_298_K_kJ_per_mol": {"ωB97M-V": 299.9, "PBE0-D3(BJ)": 285.6, "r²SCAN-D4": 289.0, "ωB97M(2)": 305.1, "CCSD(T)": 306.5}, "agreement": "The 5 values agree on its sign. They span 21 kJ/mol, or 7% of ωB97M-V's.", "its_parts_kJ_per_mol": {"ωB97M-V electronic energy": 315.6, "spin–orbit shift": -2.3, "PBE0-D3(BJ) zero-point energy": -18.6, "heating to 298 K": 5.3}, "PBE0-D3(BJ)_entropy_at_298_K_J_per_mol_K": 117, "ωB97M-V_Gibbs_energy_at_1_bar_kJ_per_mol": {"298 K": 265, "500 K": 241, "700 K": 217}, "D3(BJ)_dispersion's_part_of_PBE0's_value_kJ_per_mol": 1.2}, "the_broken_bond_in_PBE0-D3(BJ)": {"ligand": "H", "distances_Å": {"Ga–H": 1.539}, "bond_order": 0.89, "relaxed_force_constant_N_per_m": 241, "ligand's_intrinsic_charge_e": -0.12, "ligand's_Bader_charge_e": -0.31, "electronic_energy_to_part_the_unrelaxed_fragments_kJ_per_mol": 304, "their_relaxation_afterwards_kJ_per_mol": {"the rest": -4, "the ligand": 0}}, "ceilings_on_the_rate": {"method": "A rough ceiling, as no path was searched: the equilibrium constant, times the rate at which the two products would rejoin if every collision of hard spheres 5 Å across did so, and at most kT/h. A barrier to rejoining, a change of spin or the need to line up makes the real rate lower, perhaps by powers of ten. It's the forward rate alone, in the high-pressure limit, so a small molecule at a reactor's pressure can be far slower, and a surface far faster. The rates aren't checked against measurements, and an error of 10 kJ/mol changes one 8-fold at 300 °C. The methods share their entropies, whose error can be tenfold too, and isn't in the spread.", "200 °C": {"log10_of_the_rate_per_s": {"ωB97M-V": -16.4, "PBE0-D3(BJ)": -14.8, "r²SCAN-D4": -15.2, "ωB97M(2)": -16.9, "CCSD(T)": -17.1}, "spread_across_methods_in_powers_of_ten": 2.3, "in_ωB97M-V": {"set_by": "the products' parting", "ΔH_kJ_per_mol": 301, "log10_of_the_prefactor_of_exp(−ΔH/RT)_per_s": 16.9}}, "300 °C": {"log10_of_the_rate_per_s": {"ωB97M-V": -10.6, "PBE0-D3(BJ)": -9.3, "r²SCAN-D4": -9.6, "ωB97M(2)": -11.1, "CCSD(T)": -11.2}, "spread_across_methods_in_powers_of_ten": 1.9, "in_ωB97M-V": {"set_by": "the products' parting", "ΔH_kJ_per_mol": 302, "log10_of_the_prefactor_of_exp(−ΔH/RT)_per_s": 16.9}}, "400 °C": {"log10_of_the_rate_per_s": {"ωB97M-V": -6.6, "PBE0-D3(BJ)": -5.4, "r²SCAN-D4": -5.7, "ωB97M(2)": -7.0, "CCSD(T)": -7.1}, "spread_across_methods_in_powers_of_ten": 1.6, "in_ωB97M-V": {"set_by": "the products' parting", "ΔH_kJ_per_mol": 302, "log10_of_the_prefactor_of_exp(−ΔH/RT)_per_s": 16.9}}}, "species": [{"species": "GaHI2", "name": "hydridodiiodogallium", "formula": "HGaI2", "spin": "singlet", "starts_relaxed": {"by the learned potential": 16, "by DFT, until clearly higher": 3}, "in_PBE0-D3(BJ)": {"bonds_to_the_centre": [{"ligand": "H", "count": 1, "distances_Å": {"Ga–H": 1.539}, "bond_order": 0.89, "relaxed_force_constant_N_per_m": 241, "ligand's_intrinsic_charge_e": -0.12}, {"ligand": "I", "count": 2, "distances_Å": {"Ga–I": 2.469}, "bond_order": 1.14, "relaxed_force_constant_N_per_m": 170, "ligand's_intrinsic_charge_e": -0.13}], "angles_degrees": {"H–Ga–I": [121], "I–Ga–I": [117]}, "centre's_charge_e": {"intrinsic": 0.38, "Bader": 1.13}, "dipole_moment_D": 1.02, "highest_filled_level_eV": -7.7, "orbital_gap_eV": 5.66, "zero_point_energy_kJ_per_mol": 21.5, "entropy_at_298_K_J_per_mol_K": 336, "strongest_harmonic_infrared_bands_[cm⁻¹,km/mol]": [[223, 7], [277, 64], [407, 15], [591, 151], [2034, 104]], "atoms_Å": "Ga 0.000 0.000 0.000; H 1.523 -0.162 0.149; I -1.331 -1.542 -1.396; I -1.221 1.813 1.148"}}, {"species": "GaI2", "name": "gallium diiodide", "formula": "GaI2", "spin": "doublet", "⟨S²⟩_in_ωB97M-V": 0.758, "starts_relaxed": {"by the learned potential": 8, "by DFT, until clearly higher": 3}, "in_PBE0-D3(BJ)": {"bonds_to_the_centre": [{"ligand": "I", "count": 2, "distances_Å": {"Ga–I": 2.529}, "bond_order": 1.16, "relaxed_force_constant_N_per_m": 128, "ligand's_intrinsic_charge_e": -0.11}], "angles_degrees": {"I–Ga–I": [122]}, "centre's_charge_e": {"intrinsic": 0.22, "Bader": 0.76}, "centre's_intrinsic_spin_population": 0.56, "dipole_moment_D": 1.19, "highest_filled_level_eV": -6.55, "orbital_gap_eV": 2.44, "zero_point_energy_kJ_per_mol": 2.9, "entropy_at_298_K_J_per_mol_K": 339, "strongest_harmonic_infrared_bands_[cm⁻¹,km/mol]": [[185, 6], [253, 56]], "atoms_Å": "Ga 0.000 0.000 0.000; I -2.367 -0.571 0.684; I 1.348 -1.496 -1.530"}}, {"species": "H", "name": "hydrogen atom", "formula": "H", "smiles": "[H]", "spin": "doublet", "⟨S²⟩_in_ωB97M-V": 0.75}], "run_times": ["search over shapes, conformers and spins, with the learned potential OrbMol-v2, 2 runs (3 to 4 atoms): 13 to 16 s each on 4 vCPUs (AMD EPYC, Intel Xeon).", "PBE0-D3(BJ) relaxations and vibrations, in the DFT code, 3 runs (1 to 4 atoms): 4 to 312 s each on 4 vCPUs (AMD EPYC, Intel Xeon).", "single points in four functionals, with PBE0's charges and bond orders, in the DFT code, 3 runs (1 to 4 atoms): 7 to 87 s each on 4 vCPUs (AMD EPYC, Intel Xeon).", "PBE0 single points without and with spin–orbit coupling, in the DFT code, 3 runs (1 to 4 atoms): 3 to 25 s each on 4 vCPUs (AMD EPYC).", "CCSD(T) in a triple-zeta basis, and MP2 in a quadruple-zeta one, in the DFT code, 2 runs (3 to 4 atoms): 26 to 46 s each on 8 vCPUs (AMD EPYC).", "CCSD(T) in a triple-zeta basis, and MP2 in a quadruple-zeta one, in the DFT code (1 atoms): 2 s on 4 vCPUs (AMD EPYC).", "PBE0-D3(BJ) single points of the two unrelaxed fragments, in the DFT code (3 atoms): 8 s on 4 vCPUs (AMD EPYC)."]}